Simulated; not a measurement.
{"formula": "Y4ZnSeS2", "space_group": "P2/m", "property": "Bader charges", "method": {"name": "r²SCAN, with Bader's analysis of the density", "program": "our DFT code", "known_error": "In our tests on over 100 crystals, our DFT code's and VASP's mean charges of an element differed by 0.01 e in the median, and by about 0.3 e at most, in perchlorates, where our DFT code's match a calculation with all the electrons."}, "notes": ["Sites are numbered by element in the order of the structure's list, and are given only where an element's atoms differ by 0.05 e or more.", "A Bader charge is not an oxidation state: in a salt it's usually smaller, and in an alloy it also counts how the atoms share the space.", "Our own script averages the atoms' charges, and gives any maximum of the density on a bond between two like atoms of a non-metal or metalloid to those atoms.", "Electrons between the atoms, as in an electride, count as an atom's unless the density has a maximum there."], "structure": {"cell": {"a": 7.012, "b": 3.928, "c": 6.995, "beta": 108.59}, "sites": [["Y", "2m", 0.2393, 0, 0.7426], ["Y", "2n", 0.2487, 0.5, 0.2549], ["Zn", "1a", 0, 0, 0], ["Se", "1e", 0.5, 0.5, 0], ["S", "1f", 0, 0.5, 0.5], ["S", "1g", 0.5, 0, 0.5]], "relaxed_in": "r²SCAN", "starting_structure": "a calculated one from the Alexandria database"}, "values": {"mean_charges_e": {"Y": 1.7, "Zn": -1.91, "Se": -1.59, "S": -1.64}, "charges_of_unlike_sites_e": {"Y1": 1.72, "Y2": 1.67, "S1": -1.68, "S2": -1.61}, "mean_basin_volumes_Å3": {"Y": 16.1, "Zn": 31.2, "Se": 31.0, "S": 28.0}}, "ground_state": {"method": "r²SCAN", "program": "our DFT code", "energy_above_hull_meV_per_atom": 34, "magnetic_order": "none"}, "run_times": {"this_property": ["Our DFT code, r²SCAN single point with Bader charges (8 atoms, 480 k-points): 14 s on 16 vCPUs (AMD EPYC)."]}}